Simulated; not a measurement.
{"formula": "YAuSe2", "space_group": "P-42_1m", "property": "elastic stiffness", "method": {"name": "r²SCAN, from the stresses under small strains with the atoms relaxed, at 0 K", "program": "dft", "known_error": "In our tests of r²SCAN on semiconductors and insulators without moments, the bulk modulus was typically 6% from the measured one (167 crystals), and the shear modulus 4%, mostly too high (57)."}, "notes": ["The values leave out spin–orbit coupling."], "caution": "Some of these results are doubtful; see the notes after them.", "values": {"bulk_modulus_GPa": null, "shear_modulus_GPa": null, "young_modulus_GPa": null, "poisson_ratio": null, "elastically_stable": null, "elastic_constants_GPa": null, "density_g_per_cm3": 7.64}, "structure": {"cell": {"a": 6.564, "c": 4.478}, "sites": [["Y", "2c", 0, 0.5, 0.1902], ["Au", "2a", 0, 0, 0], ["Se", "4e", 0.2003, 0.7003, 0.7112]], "relaxed_in": "r²SCAN", "starting_structure": "a calculated one from the Alexandria database"}, "ground_state": {"method": "r²SCAN", "program": "dft", "energy_above_hull_meV_per_atom": 93, "magnetic_order": "none"}, "notes_on_the_results": {"notes": ["A strain of about 1% moves atoms by up to 0.63 Å, too far for the stresses to be taken as linear in it, so there are no reliable elastic constants. The crystal is very soft along that motion, or unstable. Atoms of the site Au move furthest, one of them roughly along c, under the strain ε₂ = +1%, ε₅ = +1.5% (x along a and y in the plane of a and b).", "A linear fit to the stresses all the same gives, in GPa, C₁₁ = −120, C₁₂ = −55.9, C₁₃ = 28.1, C₃₃ = 82.3, C₄₄ = 24.8, C₆₆ = 36.0 (atoms relaxed under strains of about 1%, x along a and y in the plane of a and b). By those the crystal would be mechanically unstable, but such a fit can't show that it is. These numbers may be far off, and don't count as results.", "The remaining notes are on the crystal's structure and ground state.", "Another structure of this formula, one built by analogy with a form of YAgSe₂, in space group Pnma, lies 37 meV per atom below the crystal.", "At its size, the gap in r²SCAN is typically 20 to 40% too narrow, by our tests, and can be under half the real one."]}, "run_times": {"this_property": ["r²SCAN relaxation in a fixed cell for the elastic constants, 4 runs (8 atoms, 300 k-points): from 13 s (5 steps) to 47 s (10 steps) on 16 vCPUs, summing to 2.2 min."]}}